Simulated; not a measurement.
{"formula": "Sc2RuRh", "space_group": "P4/mmm", "property": "plasma frequency and Fermi velocity", "method": {"name": "r²SCAN", "program": "The DFT code and BoltzTraP2 26.3.1", "known_error": "In our tests on 28 metals, its plasma frequencies missed the measured ones by 13% in the median and were mostly too high, most of all in the magnets Fe and FeSn, at 1.7 and 2.6 times the measured."}, "notes": ["BoltzTraP2 interpolated the bands from 288 irreducible k-points. The sums over the Fermi surface are at 300 K, without spin–orbit coupling. The plasma frequency is Drude's, unscreened. All electrons are taken to have one mean free path λ, which isn't calculated. Correlations that make electrons heavier are left out."], "structure": {"cell": {"a": 3.201, "c": 6.391}, "sites": [["Sc", "2g", 0, 0, 0.245], ["Ru", "1c", 0.5, 0.5, 0], ["Rh", "1d", 0.5, 0.5, 0.5]], "relaxed_in": "r²SCAN", "starting_structure": "a calculated one from the Alexandria database"}, "values": {"plasma_frequency_eV": 5.88, "rms_fermi_velocity_1e5_m_per_s": 6.59, "resistivity_times_mean_free_path_1e-16_ohm_m2": 10.1, "lowest_plasma_frequency_eV": 5.81, "highest_plasma_frequency_eV": 6.03, "resistivity_times_mean_free_path_along_best_axis_1e-16_ohm_m2": 10.0, "resistivity_times_mean_free_path_along_worst_axis_1e-16_ohm_m2": 10.2}, "ground_state": {"method": "r²SCAN", "program": "dft", "energy_above_hull_meV_per_atom": 0, "magnetic_order": "none"}, "notes_on_the_results": {"notes": ["The plasma frequency is 5.81 eV in the ab plane and 6.03 along c, with a root mean square of 5.88. On their own k-mesh, these sums have 0.50 states per eV and atom at the Fermi level.", "The resistivity times λ is 10.2 × 10⁻¹⁶ Ω m² in the ab plane and 10.0 along c, with a harmonic mean of 10.1."]}, "run_times": {"this_property": ["r²SCAN single point with band energies, 3 runs (4 atoms, 648 k-points): from 8 s (bands at 108 k-points) to 13 s (bands at 320 k-points) on 4 vCPUs (AMD EPYC), summing to 32 s.", "BoltzTraP2, band interpolation and Boltzmann transport, 2 runs (4 atoms, 5 bands): 12 s (288 irreducible k-points) and 15 s (108 irreducible k-points) on 4 vCPUs (AMD EPYC).", "Together these used 3.9 vCPU-minutes."]}}